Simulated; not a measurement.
{"material": "amorphous Si₀.₆P₀.₄O₂.₂ on GaN", "family": "amorphous insulators on GaN and silicon carbide", "design": {"channel": "GaN", "host": "Si", "guest": "P", "share": 0.4, "nitrogen": 0}, "what": "one cell of amorphous Si₀.₆P₀.₄O₂.₂", "formula": "O77P14Si21", "method": "Quenched from the melt with the learned potential PET-MAD, which also gave the vibrations, and relaxed with its cell in r²SCAN (our DFT code). The gap with vibrations is from one snapshot, so its difference from the gap at rest is noisy. A gap is at Γ. It passes over one filled level for every 20 anions, and up to as many empty ones that are spread over fewer than ten atoms. The optical permittivity is from r²SCAN in VASP.", "check_against_measurements": {"summary": "Barriers for holes were compared with 18 photoemission values from three groups, mostly of simple oxides on GaN. A change of insulator within one group's values was 0.63 eV off, against 1.03 eV for predicting no change, but among the metal oxides alone it was hardly better than predicting no change. Barriers for electrons failed the same check (1.6 eV off, no better than no change), and oxynitrides, the interface's own dipole and the other properties are unchecked.", "properties": {"barrier for holes": {"bar": "missed, with an error in a change of 0.63 eV, where 0.5 was allowed and predicting no change gives 1.03", "least_change_taken_as_resolved": "0.65 eV"}}, "failed": {"barrier for electrons": "an error in a change of 1.63 eV, against a bar of 0.50 and 1.60 for predicting no change"}}, "known_limit": "Against 12 measured cases on GaN and SiC, ten of this method's conduction edges were within about 0.8 eV, as often high as low. MgO's was about 3 eV too low, and that of an oxide of Al and Ti 1.5 eV too high. So a change in the barrier for electrons between insulators was no better than predicting none.", "caveats": ["By our own rule, a cell is partly crystallised if its cations' strongest Bragg peak is over half a perfect crystal's. Glassy ones have 0.15 to 0.4 of it, and some lie between.", "The hybrid's gaps of these glasses can miss those of real films by about 2 eV either way. Silica's is 9.9 eV against a measured 8.9 (Afanas'ev and Stesmans, 2000), and MgO's barriers on GaN are 2.3 eV for holes and 0.1 for electrons, against a measured 1.2 and 2.8 (Supardan and colleagues, 2019)."], "quench_ps": 13.8, "partly_crystallised": false, "density_g_cm3": 2.14, "optical_permittivity_zz": 2.082, "gap_ev": {"r2scan": 5.837, "hse06": 6.958, "dielectric_dependent_pbe0": 10.175, "dielectric_dependent_pbe0_with_vibrations": 9.64}, "cations": {"P": {"anions_around": 4.0, "median_bond_angstrom": 1.564}, "Si": {"anions_around": 4.19, "median_bond_angstrom": 1.636}}, "largest_force_left_ev_angstrom": 0.036, "structure_from_learned_potential": {"lattice_angstrom": [[12.056, 0.0, 0.0], [0.0, 12.056, 0.0], [0.0, 0.0, 12.056]], "sites_fractional": [["O", 0.6877, 0.1973, 0.7969], ["O", 0.7322, 0.8375, 0.0403], ["O", 0.7766, 0.0924, 0.2654], ["Si", 0.1238, 0.6904, 0.2591], ["P", 0.3136, 0.8772, 0.7244], ["O", 0.1353, 0.4516, 0.7305], ["O", 0.1335, 0.2504, 0.681], ["Si", 0.1745, 0.5651, 0.0617], ["Si", 0.3676, 0.3104, 0.2288], ["O", 0.1882, 0.2051, 0.4682], ["P", 0.1122, 0.9263, 0.6229], ["O", 0.6005, 0.7331, 0.2365], ["O", 0.9668, 0.6073, 0.8051], ["P", 0.4145, 0.5688, 0.552], ["Si", 0.2587, 0.1382, 0.371], ["P", 0.9115, 0.0538, 0.6037], ["O", 0.1484, 0.5983, 0.9371], ["O", 0.5545, 0.5217, 0.1612], ["Si", 0.7049, 0.7267, 0.7893], ["O", 0.3287, 0.1348, 0.7215], ["O", 0.5169, 0.2832, 0.728], ["O", 0.6567, 0.6745, 0.6773], ["Si", 0.3258, 0.57, 0.2416], ["Si", 0.1245, 0.941, 0.2603], ["O", 0.1696, 0.0395, 0.5951], ["O", 0.5355, 0.9271, 0.0179], ["O", 0.1087, 0.8421, 0.5378], ["P", 0.5848, 0.1718, 0.7198], ["O", 0.6803, 0.939, 0.3583], ["O", 0.2961, 0.5896, 0.1093], ["O", 0.0392, 0.2607, 0.0176], ["O", 0.8465, 0.1038, 0.7045], ["O", 0.471, 0.4749, 0.6263], ["O", 0.584, 0.0342, 0.2045], ["O", 0.359, 0.953, 0.8254], ["Si", 0.4853, 0.2017, 0.411], ["Si", 0.7171, 0.8342, 0.4423], ["O", 0.8434, 0.3169, 0.7091], ["O", 0.1969, 0.1507, 0.0513], ["O", 0.2656, 0.2307, 0.2739], ["O", 0.8686, 0.1992, 0.884], ["P", 0.2882, 0.6355, 0.7465], ["O", 0.3828, 0.0488, 0.1237], ["O", 0.8399, 0.0095, 0.5186], ["O", 0.3725, 0.1326, 0.9275], ["O", 0.1948, 0.3126, 0.8714], ["O", 0.1743, 0.8165, 0.2397], ["Si", 0.9343, 0.8127, 0.3166], ["O", 0.8808, 0.8056, 0.1933], ["O", 0.0277, 0.4335, 0.8985], ["O", 0.6779, 0.701, 0.447], ["O", 0.0138, 0.7054, 0.3333], ["O", 0.493, 0.8188, 0.3971], ["O", 0.3622, 0.9004, 0.6172], ["O", 0.3847, 0.1128, 0.4133], ["P", 0.8153, 0.2154, 0.7662], ["P", 0.8408, 0.1785, 0.179], ["O", 0.4884, 0.6715, 0.5602], ["P", 0.0992, 0.3566, 0.9669], ["O", 0.4629, 0.2811, 0.5196], ["O", 0.2152, 0.6076, 0.3111], ["Si", 0.3291, 0.1511, 0.0557], ["O", 0.4133, 0.6663, 0.2733], ["O", 0.0069, 0.926, 0.3231], ["O", 0.9934, 0.9687, 0.6673], ["O", 0.6169, 0.8097, 0.8489], ["O", 0.3422, 0.5546, 0.8183], ["O", 0.4386, 0.8585, 0.2023], ["O", 0.9864, 0.0632, 0.9836], ["O", 0.6054, 0.1334, 0.387], ["Si", 0.0867, 0.5542, 0.8249], ["Si", 0.8748, 0.6806, 0.8669], ["Si", 0.0669, 0.1176, 0.0832], ["Si", 0.6151, 0.6323, 0.1355], ["O", 0.1613, 0.6481, 0.7462], ["O", 0.1634, 0.4231, 0.0558], ["P", 0.4877, 0.7689, 0.2864], ["Si", 0.6123, 0.7252, 0.5624], ["O", 0.1046, 0.0015, 0.1436], ["P", 0.8632, 0.0835, 0.9544], ["O", 0.309, 0.6121, 0.6182], ["P", 0.3883, 0.0816, 0.8124], ["O", 0.9669, 0.1512, 0.1829], ["O", 0.8315, 0.7796, 0.7818], ["O", 0.7514, 0.6375, 0.1244], ["P", 0.1966, 0.3429, 0.7435], ["O", 0.3784, 0.2676, 0.1001], ["O", 0.3119, 0.3493, 0.6901], ["Si", 0.6115, 0.8187, 0.9837], ["O", 0.4763, 0.2772, 0.3014], ["O", 0.3835, 0.5236, 0.4444], ["O", 0.5614, 0.7046, 0.0309], ["O", 0.6116, 0.1319, 0.6096], ["O", 0.3405, 0.4375, 0.2468], ["O", 0.6534, 0.8572, 0.5616], ["O", 0.088, 0.6282, 0.1424], ["Si", 0.4852, 0.9641, 0.1355], ["O", 0.8014, 0.1231, 0.0644], ["O", 0.9102, 0.7186, 0.991], ["O", 0.9905, 0.1495, 0.5627], ["Si", 0.8202, 0.747, 0.0894], ["Si", 0.4394, 0.3443, 0.6348], ["P", 0.6603, 0.0508, 0.3057], ["O", 0.845, 0.8186, 0.4136], ["O", 0.8038, 0.9979, 0.8956], ["O", 0.334, 0.7589, 0.774], ["O", 0.2015, 0.0236, 0.336], ["O", 0.5192, 0.0863, 0.7967], ["O", 0.1806, 0.8941, 0.7331], ["O", 0.7488, 0.6254, 0.871], ["O", 0.8046, 0.291, 0.1988], ["Si", 0.1245, 0.1641, 0.5757]]}, "structure_after_r2scan": {"lattice_angstrom": [[11.689, -0.334, 0.484], [-0.334, 11.921, -0.732], [0.484, -0.732, 12.634]], "sites_fractional": [["O", 0.7065, 0.2144, 0.7879], ["O", 0.7256, 0.7935, 0.0328], ["O", 0.7874, 0.1157, 0.2632], ["Si", 0.0949, 0.6936, 0.2534], ["P", 0.3322, 0.8774, 0.7392], ["O", 0.1469, 0.4304, 0.7389], ["O", 0.1474, 0.2246, 0.6839], ["Si", 0.1586, 0.5644, 0.0612], ["Si", 0.3415, 0.3338, 0.2429], ["O", 0.1882, 0.1855, 0.4743], ["P", 0.135, 0.9089, 0.6397], ["O", 0.5703, 0.7528, 0.208], ["O", 0.9641, 0.5592, 0.7962], ["P", 0.4531, 0.5821, 0.576], ["Si", 0.247, 0.1406, 0.3559], ["P", 0.9249, 0.0039, 0.62], ["O", 0.1363, 0.5904, 0.9435], ["O", 0.459, 0.5577, 0.1745], ["Si", 0.7319, 0.7347, 0.7847], ["O", 0.3242, 0.1373, 0.7609], ["O", 0.54, 0.2951, 0.7167], ["O", 0.7298, 0.7497, 0.6618], ["Si", 0.3176, 0.5879, 0.228], ["Si", 0.1029, 0.941, 0.2302], ["O", 0.192, 0.017, 0.5919], ["O", 0.5382, 0.9106, 0.0351], ["O", 0.1312, 0.8056, 0.5682], ["P", 0.6101, 0.1853, 0.7052], ["O", 0.6592, 0.01, 0.3909], ["O", 0.2793, 0.606, 0.1065], ["O", 0.0492, 0.2414, 0.0044], ["O", 0.8405, 0.0663, 0.7094], ["O", 0.495, 0.482, 0.6348], ["O", 0.5968, 0.0425, 0.2072], ["O", 0.381, 0.9628, 0.8351], ["Si", 0.4744, 0.2361, 0.3944], ["Si", 0.6585, 0.8609, 0.4244], ["O", 0.9099, 0.2772, 0.7204], ["O", 0.2117, 0.143, 0.0402], ["O", 0.2416, 0.2407, 0.2816], ["O", 0.8723, 0.1767, 0.8856], ["P", 0.2965, 0.635, 0.7599], ["O", 0.3963, 0.0648, 0.1222], ["O", 0.8722, 0.921, 0.5445], ["O", 0.4172, 0.1479, 0.9398], ["O", 0.2056, 0.3056, 0.8671], ["O", 0.1505, 0.8154, 0.2168], ["Si", 0.8936, 0.8135, 0.2865], ["O", 0.8647, 0.7538, 0.1691], ["O", 0.025, 0.4091, 0.9026], ["O", 0.664, 0.721, 0.4506], ["O", 0.9776, 0.7252, 0.3275], ["O", 0.5209, 0.8501, 0.384], ["O", 0.3905, 0.885, 0.6351], ["O", 0.3831, 0.1285, 0.3749], ["P", 0.84, 0.1916, 0.7703], ["P", 0.8571, 0.1963, 0.1809], ["O", 0.5278, 0.6851, 0.6216], ["P", 0.1016, 0.344, 0.9603], ["O", 0.4662, 0.2832, 0.5201], ["O", 0.1904, 0.6262, 0.2982], ["Si", 0.3454, 0.1597, 0.0592], ["O", 0.3746, 0.7126, 0.2984], ["O", 0.9713, 0.9312, 0.2803], ["O", 0.0145, 0.9562, 0.6922], ["O", 0.625, 0.7965, 0.8539], ["O", 0.3518, 0.5635, 0.8239], ["O", 0.4227, 0.896, 0.2272], ["O", 0.9806, 0.0456, 0.9794], ["O", 0.6062, 0.1982, 0.3564], ["Si", 0.0872, 0.5324, 0.8313], ["Si", 0.8648, 0.6339, 0.8563], ["Si", 0.0735, 0.1077, 0.0684], ["Si", 0.5571, 0.6337, 0.122], ["O", 0.1657, 0.6342, 0.7632], ["O", 0.1613, 0.4215, 0.0472], ["P", 0.47, 0.7994, 0.2825], ["Si", 0.64, 0.7614, 0.5752], ["O", 0.104, 0.9923, 0.1184], ["P", 0.8571, 0.0756, 0.9612], ["O", 0.3308, 0.6103, 0.6353], ["P", 0.4062, 0.0936, 0.8239], ["O", 0.9823, 0.1583, 0.1736], ["O", 0.8629, 0.7637, 0.8233], ["O", 0.6897, 0.599, 0.111], ["P", 0.2089, 0.3247, 0.7464], ["O", 0.3781, 0.2822, 0.1193], ["O", 0.3301, 0.3398, 0.6953], ["Si", 0.6039, 0.7979, 0.982], ["O", 0.4475, 0.3268, 0.3178], ["O", 0.4461, 0.5529, 0.4623], ["O", 0.528, 0.6864, 0.0144], ["O", 0.6515, 0.1445, 0.5978], ["O", 0.2948, 0.4559, 0.2557], ["O", 0.6322, 0.894, 0.5555], ["O", 0.0577, 0.6132, 0.1445], ["Si", 0.4885, 0.9779, 0.144], ["O", 0.8079, 0.1426, 0.0703], ["O", 0.8723, 0.6314, 0.9824], ["O", 0.9977, 0.1024, 0.5707], ["Si", 0.79, 0.6933, 0.0778], ["Si", 0.4603, 0.3501, 0.6372], ["P", 0.6615, 0.0873, 0.3079], ["O", 0.7741, 0.8506, 0.3445], ["O", 0.7777, 0.9871, 0.9193], ["O", 0.3356, 0.7661, 0.7917], ["O", 0.1826, 0.0258, 0.31], ["O", 0.5332, 0.0985, 0.771], ["O", 0.199, 0.9053, 0.7467], ["O", 0.7358, 0.6024, 0.8133], ["O", 0.8344, 0.3139, 0.21], ["Si", 0.1342, 0.1343, 0.5775]]}, "run_times": ["r²SCAN and HSE06 on the channel's crystal in our DFT code (4 atoms): 11 s on 16 vCPUs (Intel Xeon).", "melt, quench and vibrations of the glass with PET-MAD, 6 runs (112 atoms): 1,747 to 2,928 s each on 4 vCPUs (AMD EPYC).", "r²SCAN relaxation of the glass in our DFT code, 6 runs (112 atoms): 203 to 771 s each on 16 vCPUs (AMD EPYC, Intel Xeon).", "levels of the glass in our DFT code, once with HSE06 and twice with dielectric-dependent PBE0, 6 runs (112 atoms): 220 to 717 s each on 16 vCPUs (AMD EPYC, Intel Xeon).", "melt and quench of the insulator on the channel with PET-MAD, 10 runs (289 atoms): 1,293 to 3,683 s each on 16 vCPUs (AMD EPYC).", "r²SCAN relaxation of the stack in our DFT code, 10 runs (379 atoms): 334 to 2,213 s each on 16 vCPUs (AMD EPYC, Intel Xeon)."]}